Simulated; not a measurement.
{"formula": "Pd6Au5Sb", "space_group": "Immm", "property": "orbital make-up of the electronic states", "method": {"name": "r²SCAN, with Löwdin's projections of the states", "program": "our DFT code", "known_error": "In our tests on 61 crystals, our DFT code and VASP agreed within 0.05 eV on a centre and 1 point on a share nine times in ten, but another choice of orbitals often changes a share by 10 to 60% of itself, and typically moves a centre by 0.1 eV, or by 0.3 for an early metal's d and 0.7 for a metal's p."}, "notes": ["Our DFT code projects the states on free atoms' orbitals, made orthogonal by Löwdin's method, and our own script averages over energy, so counts and shares are approximate.", "A shell's centre is the mean energy of the middle 80% of its filled states, over all its element's atoms, and its marks are the means around their 10% and 90% points. Its count includes its share of the bonds, so a formally empty shell has one too.", "Energies are from the Fermi level, and states are counted down to −12 eV, or −17 for Sb 5s and Sb 5p. A shell may have gaps between its marks, so its centre is a mean and needn't be a level. Weight in a distant band can pull a mark far out, and the centre too.", "Densities of states are of both spins, and are converged to about 5%, except beside narrow peaks and in dips. Those at the Fermi level are averaged over about 0.1 eV, so beside a steep edge they take in its tail.", "The rest of the states lies in shells that aren't named, such as most elements' outer s, or in no orbital, as between the atoms. Most metals' empty p shells aren't projected on, so their neighbours' counts and shares take in part of that weight.", "These states are calculated without spin–orbit coupling, which would split Au 5d and Sb 5p."], "structure": {"cell": {"a": 4.301, "b": 7.267, "c": 12.67}, "sites": [["Pd", "4g", 0, 0.2728, 0], ["Pd", "8l", 0, 0.2372, 0.3401], ["Au", "2b", 0, 0.5, 0.5], ["Au", "4i", 0, 0, 0.16], ["Au", "4j", 0.5, 0, 0.3149], ["Sb", "2c", 0.5, 0.5, 0]], "relaxed_in": "r²SCAN", "starting_structure": "a calculated one from the Alexandria database"}, "values": {"filled_shells": {"Pd 4d": {"electrons_per_atom": 9.4, "centre_eV": -2.61, "lower_mark_eV": -5.2, "upper_mark_eV": -1.1}, "Au 5d": {"electrons_per_atom": 9.7, "centre_eV": -4.02, "lower_mark_eV": -5.6, "upper_mark_eV": -1.6}, "Sb 5s": {"electrons_per_atom": 1.6, "centre_eV": -10.42, "lower_mark_eV": -11.4, "upper_mark_eV": -2.8}, "Sb 5p": {"electrons_per_atom": 3.1, "centre_eV": -4.91, "lower_mark_eV": -6.8, "upper_mark_eV": -1.3}}, "states_at_the_fermi_level_per_eV_per_atom": 0.27, "mean_states_per_eV_per_atom_in_ranges_from_the_fermi_level": {"−1.5 to 0 eV": 1.05, "−0.3 to 0 eV": 0.28, "0 to 0.3 eV": 0.28, "0 to 1.5 eV": 0.31}, "shares_at_the_fermi_level_percent": {"Pd 4d": 42, "Au 5d": 14, "Sb 5p": 12, "Sb 5s": 3, "the rest": 29}, "states_at_the_fermi_level_per_eV_per_atom_of_its_element": {"Pd 4d": 0.23, "Au 5d": 0.095, "Sb 5s": 0.085, "Sb 5p": 0.39}}, "ground_state": {"method": "r²SCAN", "program": "our DFT code", "energy_above_hull_meV_per_atom": 0, "magnetic_order": "none"}, "notes_on_the_results": {"notes": ["Within 1.5 eV of the Fermi level the density of states, per eV and atom and averaged over about 0.1 eV, is highest (2.17) at the lower end of that range. Within 1.5 eV of the Fermi level it is lowest (0.26) at the upper end of that range."]}, "run_times": {"this_property": ["Our DFT code, r²SCAN single point with density of states (12 atoms, 9×9×9 k-mesh, 16×16×16 k-mesh for the density of states): 85 s on 16 vCPUs (AMD EPYC)."]}}